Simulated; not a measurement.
{"formula": "Ba5In4Ga", "space_group": "P4/mmm", "property": "Bader charges", "method": {"name": "r²SCAN, with Bader's analysis of the density", "program": "our DFT code", "known_error": "In our tests on over 100 crystals, our DFT code's and VASP's mean charges of an element differed by 0.01 e in the median, and by about 0.3 e at most, in perchlorates, where our DFT code's match a calculation with all the electrons."}, "notes": ["A Bader charge is not an oxidation state: in a salt it's usually smaller, and in an alloy it also counts how the atoms share the space.", "Our own script averages the atoms' charges, and gives any maximum of the density on a bond between two like atoms of a non-metal or metalloid to those atoms.", "Electrons between the atoms, as in an electride, count as an atom's unless the density has a maximum there.", "The remaining notes are on the crystal's structure and ground state.", "r²SCAN can give a metal moments that are too large, or that the real one lacks, and can choose the wrong order."], "values": {"mean_charges_e": {"Ba": 1.13, "In": -1.13, "Ga": -1.17}, "mean_basin_volumes_Å3": {"Ba": 31.3, "In": 46.6, "Ga": 41.3}}, "structure": {"cell": {"a": 4.243, "c": 21.352}, "sites": [["Ba", "1a", 0, 0, 0], ["Ba", "2g", 0, 0, 0.203], ["Ba", "2g", 0, 0, 0.4065], ["In", "2h", 0.5, 0.5, 0.1012], ["In", "2h", 0.5, 0.5, 0.3048], ["Ga", "1d", 0.5, 0.5, 0.5]], "relaxed_in": "r²SCAN", "starting_structure": "a calculated one from the Alexandria database"}, "ground_state": {"method": "r²SCAN", "program": "our DFT code", "energy_above_hull_meV_per_atom": 66, "magnetic_order": "antiferromagnetic"}, "run_times": {"this_property": ["Our DFT code, r²SCAN single point with Bader charges (20 atoms, 49 k-points, spin-polarised): 67 s on 16 vCPUs (AMD EPYC)."]}}